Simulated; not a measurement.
{"formula": "MnSb2S4", "space_group": "C2/m", "property": "dielectric response", "method": {"name": "r²SCAN+rVV10 finite displacements for the vibrations and the Born charges, by forces and Berry phases, and PBEsol+U (U = 3.9 eV on Mn) perturbation theory for the electronic permittivity, at 0 K, in its magnetic order and averaged over that order's domains", "program": "dft", "known_error": "In our tests on magnetic insulators, nearly all with a U, PBEsol's electronic permittivity on its own structures was typically 17% above the measured one (17 crystals, whose mean errors ran from 5 to 40%), and in CrN, where it stood in as it does here, both permittivities were about 35% above those of one measured film, but no tested crystal was made of layers or chains."}, "notes": ["The indices and the reflectance, at normal incidence, hold well below the gap and above the vibrations, and the polarisability is by Clausius and Mossotti's relation. A single permittivity is a mean over directions, and the single index and the reflectance follow from the mean electronic permittivity. The principal indices are listed lowest first, and the birefringence is their spread.", "Tensors have x along a and y in the plane of a and b, and a Born tensor is that of the atom at its site's listed position, with a row for each direction of the field. An element's sites are numbered in the structure's order.", "The listed frequencies are harmonic, at Γ and transverse, with each degenerate set given once. Stability away from Γ wasn't calculated.", "The values leave out spin–orbit coupling.", "The remaining notes are on the crystal's structure and ground state.", "A non-collinear magnetic order, of which none was calculated, may be lower.", "Without a U, the gap in r²SCAN+rVV10 of a compound with moments on an open d shell can be several times too narrow.", "r²SCAN+rVV10 can choose the wrong magnetic order, or give one to a crystal that really has none."], "caution": "Some of these results are doubtful; see the notes after them.", "structure": {"cell": {"a": 12.557, "b": 3.802, "c": 15.062, "beta": 113.94}, "sites": [["Mn", "2a", 0, 0, 0], ["Mn", "2c", 0, 0, 0.5], ["Sb", "4i", 0.2312, 0, 0.3736], ["Sb", "4i", 0.3546, 0, 0.1306], ["S", "4i", 0.0069, 0, 0.1674], ["S", "4i", 0.1608, 0, 0.6724], ["S", "4i", 0.3441, 0, 0.9623], ["S", "4i", 0.3876, 0, 0.5412]], "relaxed_in": "r²SCAN+rVV10", "starting_structure": "a calculated one from the Materials Project"}, "values": {"static_permittivity": null, "electronic_permittivity": 10.4, "ionic_permittivity": null, "refractive_index": 3.22, "principal_refractive_indices": [2.956, 3.138, 3.546], "birefringence": 0.59, "reflectance_below_the_gap": 0.277, "electronic_polarisability_Å3_per_formula_unit": 29.7, "static_permittivity_tensor": null, "electronic_permittivity_tensor": [[9.84, 0, 0.04], [0, 12.6, 0], [0.04, 0, 8.74]], "born_charges_e": [{"site": "Mn1", "mean": 2.71, "tensor": [[3.87, 0, -1.06], [0, 2.76, 0], [-0.59, 0, 1.5]]}, {"site": "Mn2", "mean": 2.71, "tensor": [[3.94, 0, 0.95], [0, 2.79, 0], [0.58, 0, 1.39]]}, {"site": "Sb1", "mean": 4.15, "tensor": [[3.32, 0, 0.13], [0, 5.67, 0], [-0.34, 0, 3.46]]}, {"site": "Sb2", "mean": 4.06, "tensor": [[3.24, 0, 0.17], [0, 6.02, 0], [0.59, 0, 2.93]]}, {"site": "S1", "mean": -2.77, "tensor": [[-2.49, 0, -0.22], [0, -4.1, 0], [-0.91, 0, -1.72]]}, {"site": "S2", "mean": -2.73, "tensor": [[-2.23, 0, 0.2], [0, -4.46, 0], [0.77, 0, -1.49]]}, {"site": "S3", "mean": -2.66, "tensor": [[-2.82, 0, -0.32], [0, -2.97, 0], [-0.25, 0, -2.19]]}, {"site": "S4", "mean": -2.77, "tensor": [[-2.92, 0, 0.09], [0, -2.95, 0], [0.14, 0, -2.43]]}], "infrared_active_frequencies_cm-1": [11, 29, 50, 87, 93, 95, 96, 140, 145, 159, 160, 186, 192, 217, 224, 227, 261, 270, 283, 317, 332], "permittivity_that_each_adds": null, "other_optical_frequencies_cm-1": [46, 59, 74, 86, 96, 112, 152, 173, 178, 189, 212, 217, 252, 263, 276, 283, 295, 310], "highest_polar_longitudinal_frequency_cm-1": 335}, "ground_state": {"method": "r²SCAN+rVV10", "program": "dft", "energy_above_hull_meV_per_atom": 2, "magnetic_order": "antiferromagnetic"}, "notes_on_the_results": {"notes": ["Perturbation theory here doesn't take r²SCAN with spin, so the electronic permittivity is PBEsol+U's, on the same structure. HSE06 gave no electronic permittivity. The response to a field didn't converge with the k-points of our usual mesh, and no finer one was run. So PBEsol stood in for HSE06, with a U of 3.9 eV on Mn. In our tests PBEsol+U's value was 8 to 34% above HSE06's in seven magnets, and 81% in one with a narrow gap, so it doesn't compare well with another crystal's in HSE06.", "The static permittivity is too unsure to count as a result. A polar vibration, at 11 cm⁻¹, is too near zero to tell whether the crystal would distort, since for such a vibration a real frequency under 20 cm⁻¹ can't be told from an imaginary one. As calculated, the static permittivity would be 69.9 along b, and from 16.7 to 26.7 in the plane of a and c, with a mean of 37.8. The polar vibrations' mean frequency, weighted by what each adds and taken over inverse squares, is only roughly 25 cm⁻¹.", "The lowest optical vibration's kinetic energy is 58% Sb, 29% S and 13% Mn, and the highest one's 79% S and 17% Sb.", "With so narrow a gap the electronic permittivity can be far off.", "The structure's symmetry forbids piezoelectricity.", "For comparison, the crystal was relaxed again and calculated wholly in PBEsol, with a U of 3.9 eV on Mn, without dispersion forces. Its volume there is 2.5% smaller. That gives a mean electronic permittivity of 11.41 and no firm static one, with the lowest vibration at 13 cm⁻¹. That relaxation, and any run in PBEsol with phonons or Berry phases, count in this record's times, but not in its values."]}, "run_times": {"this_property": ["r²SCAN+rVV10 finite-difference Γ-point phonons with their ground state, 2 runs (28 atoms, spin-polarised): 1.9 h (40 k-points) and 5.6 h (144 k-points) on 16 vCPUs (AMD EPYC).", "r²SCAN+rVV10 single point with Berry-phase polarisation, 43 runs (28 atoms, 90 k-points, spin-polarised): 6.9 to 15 min each on 16 vCPUs, summing to 6.9 h.", "HSE06 single point (28 atoms, 18 k-points, spin-polarised): 1.7 min on 16 vCPUs (AMD EPYC).", "HSE06 DFPT permittivity and Born charges with their ground state (28 atoms, 18 k-points, spin-polarised): 76 min on 32 vCPUs (AMD EPYC).", "PBEsol+U single point, 2 runs (28 atoms, spin-polarised): 12 s (18 k-points) and 27 s (72 k-points) on 16 vCPUs (AMD EPYC).", "PBEsol+U single point with band energies, 8 runs (28 atoms, 72 k-points, spin-polarised): from 23 s (bands at 15 k-points) to 76 s (bands at 98 k-points) on 16 vCPUs, summing to 7.5 min.", "PBEsol+U DFPT permittivity and Born charges with their ground state (28 atoms, 18 k-points, spin-polarised): 6.9 min on 16 vCPUs (AMD EPYC).", "PBEsol+U DFPT permittivity and Born charges with their ground state (28 atoms, 40 k-points, 256-point k-mesh for the field's response in a reduced basis, spin-polarised): 8.4 min on 32 vCPUs (AMD EPYC).", "PBEsol+U relaxation, 2 runs (28 atoms, spin-polarised): 28 s (18 k-points, 9 steps) and 34 s (72 k-points, 2 steps) on 16 vCPUs (AMD EPYC).", "PBEsol+U DFPT Γ-point phonons, permittivity and Born charges with their ground state (28 atoms, 40 k-points, 256-point k-mesh for the field's response in a reduced basis, spin-polarised): 90 min on 32 vCPUs (Intel Xeon).", "Together these used 328 vCPU-hours."]}}